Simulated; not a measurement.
{"formula": "Bi0.5Sc0.5FeO3", "space_group": "R3c", "property": "random alloy", "of": {"alloy": "Bi1-xScxFeO3", "x": 0.5}, "method": {"name": "r²SCAN+U (U = 2.5 eV on Fe) on a special quasirandom cell of 80 atoms, at 0 K and without the entropy of mixing; the gap is HSE06's without spin–orbit coupling, from that cell's highest filled level to its lowest empty one", "program": "The DFT code, and icet 4.0 for the arrangement", "known_error": "In our tests on 44 magnetic insulators of 3d metals, HSE06 missed the measured gap, mostly an edge of absorption, by 0.7 eV on average, and was usually too wide."}, "notes": ["The gap is that of one small arrangement, whose outermost levels may lie on a few atoms, so it can differ in a larger cell.", "r²SCAN+U can choose the wrong magnetic order for an end member, or give one to a crystal that really has none.", "Spin–orbit coupling is left out, which may narrow the gap.", "The distances are means over each shared site's 6 nearest atoms."], "caution": "Some of these results are doubtful; see the notes after them.", "values": {"band_gap_eV": 3.09, "mixing_energy_meV_per_atom": 43.0, "interaction_parameter_eV_per_shared_site": 0.86, "formation_energy_eV_per_atom": -2.121, "net_spin_moment_μB_per_atom": 0.0, "mean_sizes_of_spin_moments_in_atomic_spheres_μB": {"Fe": 3.89}, "density_g_per_cm3": 6.58, "volume_Å3_per_atom": 11.65, "volume_above_vegards_law_percent": -0.4, "mean_nearest_neighbour_distances_Å": {"Bi–O": 2.35, "Sc–O": 2.16}}, "structure": {"cell": {"a": 5.4, "c": 13.841}, "sites": [[{"Bi": 0.5, "Sc": 0.5}, "6a", 0, 0, 0], ["Fe", "6a", 0, 0, 0.2191], ["O", "18b", 0.0705, 0.353, 0.2842]], "relaxed_in": "r²SCAN+U", "starting_structure": "one between the relaxed BiFeO3 and FeScO3, both begun in the structure of BiFeO3, which is a measured one from the Crystallography Open Database"}, "ground_state": {"method": "r²SCAN+U", "program": "dft", "energy_above_hull_meV_per_atom": 60}, "notes_on_the_results": {"notes": ["Those differ slightly, which adds to the error of any difference between the runs, and can by itself fail a check.", "Among measured and predicted phases the hull is of Fe2O3 (R-3c), Bi2O3 (P2_1/c) and Sc2O3 (Ia-3), and lies 17 meV per atom below the end members in this structure, from which the mixing energy is taken.", "The cell's spins were started in the antiferromagnetic order that was found for FeScO3. No other start was tried, so a lower state may exist, and a real alloy's spins may be disordered. The mixing energy is taken from each end member's own lowest state, which for BiFeO3 is antiferromagnetic.", "The structure is the supercell's average, in BiFeO3's symmetry, and the atoms lie up to 0.23 Å from its sites. A learned potential took the relaxation's first steps, and DFT finished it.", "The formation energy is relative to rhombohedral Bi, hcp Sc (ferromagnetic in r²SCAN, unlike the real metal; the moments lower that metal by about 40 meV per Sc atom), Fe's fitted energy and O₂'s fitted energy."]}, "run_times": {"this_property": ["r²SCAN+U single point, 9 runs: from 5 s (10 atoms, 4×4×4 k-mesh, light settings) to 27 s (10 atoms, 7×7×7 k-mesh, spin-polarised) on 4 vCPUs (Intel Xeon), summing to 1.9 min.", "r²SCAN+U single point, 2 runs (spin-polarised): 8 s (20 atoms, 32 k-points, light settings) and 14 s (10 atoms, 7×7×7 k-mesh) on 16 vCPUs (Intel Xeon).", "r²SCAN+U relaxation, 2 runs (10 atoms, 4×4×4 k-mesh, spin-polarised, 7 steps): 19 to 20 s each on 4 vCPUs (Intel Xeon).", "r²SCAN+U single point with band energies, 3 runs (10 atoms, 7×7×7 k-mesh, spin-polarised): from 11 s (bands at 57 k-points) to 19 s (bands at 97 k-points) on 16 vCPUs (Intel Xeon), summing to 48 s.", "r²SCAN+U single point with band energies (10 atoms, 4×4×4 k-mesh, bands at 15 k-points, spin-polarised): 11 s on 4 vCPUs (Intel Xeon 6975P-C).", "r²SCAN+U+SOC single point with band energies (10 atoms, 4×4×4 k-mesh, bands at 15 k-points): 44 s on 16 vCPUs (Intel Xeon).", "The learned potential PET-OMat, first guess at the structure, which DFT may not use (10 atoms): 8 s on 4 vCPUs (AMD EPYC).", "r²SCAN+U single point, 14 runs (spin-polarised): from 7 s (10 atoms, 98 k-points, light settings) to 23 s (10 atoms, 7×7×7 k-mesh) on 4 vCPUs (AMD EPYC), summing to 3.3 min.", "r²SCAN+U single point, 5 runs (spin-polarised): from 13 s (20 atoms, 108 k-points, light settings) to 3.8 min (80 atoms, 48 k-points) on 16 vCPUs (AMD EPYC), summing to 4.9 min.", "r²SCAN+U relaxation, 3 runs (10 atoms, spin-polarised): from 12 s (4×4×4 k-mesh, 2 steps) to 18 s (108 k-points, 5 steps) on 4 vCPUs (AMD EPYC), summing to 47 s.", "r²SCAN+U relaxation, 2 runs (spin-polarised): 12 s (10 atoms, 108 k-points, 6 steps) and 1.9 min (80 atoms, 12 k-points, 5 steps) on 16 vCPUs (AMD EPYC).", "r²SCAN+U single point (10 atoms, 108 k-points, light settings): 6 s on 4 vCPUs (AMD EPYC).", "r²SCAN+U single point with band energies, 5 runs (spin-polarised): from 8 s (10 atoms, 7×7×7 k-mesh, bands at 15 k-points) to 6.0 min (80 atoms, 48 k-points, bands at 39 k-points) on 16 vCPUs (AMD EPYC), summing to 12 min.", "The learned potential PET-OMat, relaxations of the shaken end members, with the choice of their supercell (80 atoms): 37 s on 4 vCPUs (Intel Xeon).", "icet and the learned potential PET-OMat, search for a special quasirandom structure, and its relaxation to start DFT from (80 atoms): 33 s on 4 vCPUs (Intel Xeon).", "HSE06 single point with band energies (80 atoms, 8 k-points, bands at 3 k-points, spin-polarised): 5.4 min on 32 vCPUs (AMD EPYC).", "Together these used 9.0 vCPU-hours.", "Of these, the runs added for a random alloy's supercell (methods run: r²SCAN+U, a learned potential, HSE06) used 8.7 vCPU-hours.", "A calculation may also rest on runs that weren't added for it.", "Its runs, timed or not, include those on its pure end members."]}}